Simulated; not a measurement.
{"formula": "ZrTiRh4Zn2", "space_group": "P4/mmm", "property": "Bader charges", "method": {"name": "r²SCAN, with Bader's analysis of the density", "program": "our DFT code", "known_error": "In our tests on over 100 crystals, our DFT code's and VASP's mean charges of an element differed by 0.01 e in the median, and by about 0.3 e at most, in perchlorates, where our DFT code's match a calculation with all the electrons."}, "notes": ["Sites are numbered by element in the order of the structure's list, and are given only where an element's atoms differ by 0.05 e or more.", "A Bader charge is not an oxidation state: in a salt it's usually smaller, and in an alloy it also counts how the atoms share the space.", "Our own script averages the atoms' charges, and gives any maximum of the density on a bond between two like atoms of a non-metal or metalloid to those atoms.", "Electrons between the atoms, as in an electride, count as an atom's unless the density has a maximum there."], "values": {"mean_charges_e": {"Zr": 1.71, "Ti": 1.55, "Rh": -0.94, "Zn": 0.25}, "charges_of_unlike_sites_e": {"Zn1": 0.3, "Zn2": 0.21}, "mean_basin_volumes_Å3": {"Zr": 12.0, "Ti": 9.1, "Rh": 18.0, "Zn": 11.6}}, "structure": {"cell": {"a": 4.339, "c": 6.188}, "sites": [["Zr", "1a", 0, 0, 0], ["Ti", "1d", 0.5, 0.5, 0.5], ["Rh", "4i", 0, 0.5, 0.2605], ["Zn", "1b", 0, 0, 0.5], ["Zn", "1c", 0.5, 0.5, 0]], "relaxed_in": "r²SCAN", "starting_structure": "a calculated one from the Open Quantum Materials Database"}, "ground_state": {"method": "r²SCAN", "program": "our DFT code", "energy_above_hull_meV_per_atom": 7, "magnetic_order": "none"}, "run_times": {"this_property": ["Our DFT code, r²SCAN single point with Bader charges (8 atoms, 720 k-points): 26 s on 4 vCPUs (AMD EPYC)."]}}